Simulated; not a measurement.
{"formula": "GaSnF5", "space_group": "Immm", "property": "relaxed structure and formation energy", "method": {"name": "r²SCAN", "program": "dft", "known_error": "On oxides and halides in our tests, it missed measured formation enthalpies by 0.07 eV per atom and volumes by 1% on average. Its competing phases and elements may have used any of our builds. Put on one zero, their energies agreed within 0.13 meV per atom in nine of ten, but about one magnetic run in fifty ended in another state."}, "notes": ["A learned potential took the relaxation's first steps, and DFT finished it. No distortion of lower symmetry was looked for, except any that an order of spins or orbitals brings, so the crystal may be unstable against one.", "The values with spin–orbit coupling rest on a further run, with no atom moved. All the others leave it out.", "The hull is built from a list of measured and predicted phases of these elements, in the same method. Most of those were relaxed by a learned potential and then loosely by DFT, which in a few left the potential's cell as it was.", "A label such as F1 counts that element's sites, in the structure's order.", "The formation energy is relative to α-Ga, grey Sn and F₂ molecules.", "The gap of a halide in r²SCAN is typically 25 to 35% too narrow, by our tests."], "values": {"formation_energy_eV_per_atom": -2.617, "energy_above_hull_meV_per_atom": 73, "cohesive_energy_eV_per_atom": 4.12, "band_gap_eV": 3.46, "gap_is_direct": false, "least_direct_gap_eV": 4.45, "density_g_per_cm3": 4.28, "volume_Å3_per_atom": 15.7, "magnetic_order": "none", "formation_energy_with_spin_orbit_eV_per_atom": -2.611, "band_gap_with_spin_orbit_eV": 3.43, "least_direct_gap_with_spin_orbit_eV": 4.42, "dimensions_of_bonding": 3, "is_polar": false, "nearest_neighbours_Å": {"Ga–F": 1.85, "Sn–F": 2.31}, "neighbours": {"Ga": "6 F (2 at 1.85, 2 at 1.91 and 2 at 1.95 Å) [GaF₆ octahedron]", "Sn": "6 F (2 at 2.31 and 4 at 2.45 Å) [SnF₆ octahedron, angles 75 to 105°]", "F1": "2 Ga at 1.95 Å (180° apart)", "F2": "1 Ga at 1.91 Å and 2 Sn at 2.45 Å", "F3": "1 Ga at 1.85 Å and 1 Sn at 2.31 Å (Ga–F–Sn 180°)"}, "shortest_distances_of_other_pairs_Å": {"Ga–Ga": 3.9, "Sn–Sn": 3.9, "Ga–Sn": 3.91}, "lowest_mixture_of_other_formulas": [{"formula": "GaF3", "space_group": "R-3c", "share_of_atoms": 0.571, "formation_energy_eV_per_atom": -2.903, "structure_is_from": "the Materials Project"}, {"formula": "SnF2", "space_group": "Pbcn", "share_of_atoms": 0.429, "formation_energy_eV_per_atom": -2.406, "structure_is_from": "our own calculations"}], "energy_above_that_mixture_meV_per_atom": 73}, "structure": {"cell": {"a": 3.898, "b": 6.781, "c": 8.317}, "sites": [["Ga", "2a", 0, 0, 0], ["Sn", "2c", 0.5, 0.5, 0], ["F", "2b", 0, 0.5, 0.5], ["F", "4g", 0, 0.2814, 0], ["F", "4i", 0, 0, 0.2223]], "relaxed_in": "r²SCAN", "before_relaxation": {"source": "a calculated one from the Alexandria database", "space_group": "Immm", "cell": {"a": 3.953, "b": 6.885, "c": 8.408}, "sites": [["Ga", "2a", 0, 0, 0], ["Sn", "2c", 0.5, 0.5, 0], ["F", "2b", 0, 0.5, 0.5], ["F", "4g", 0, 0.2826, 0], ["F", "4i", 0, 0, 0.2231]]}}, "notes_on_the_results": {"notes": ["Through its 6 F, Ga shares corners with 2 Ga (Ga–F–Ga 180°) and 6 Sn. Through its 6 F, Sn shares edges with 2 Sn, and corners with 6 Ga.", "Another structure of this formula, one from Alexandria in space group C2/c, lies 52 meV per atom below the crystal. That structure has a formation energy of −2.669 eV per atom and 14.0 Å³ per atom, and is listed with 14 atoms in its primitive cell. On its own mesh of k-points, that structure's gap is 4.2 eV in r²SCAN.", "The SnF₂ in the mixture lies 4 meV per atom below a measured form, which is in space group C2/c (COD 1523455).", "No moments survive from a start with parallel spins.", "The band gap is indirect, from the zone-boundary point k = (0.5, 0.5, 0) to the zone-boundary point k = (0, 0.5, 0.5). The least direct gap lies at the zone-boundary point k = (0, 0.5, 0.5). Here k is in the reciprocal axes of the conventional cell."]}, "run_times": {"relaxation_and_ground_state": ["The learned potential PET-MAD, first guess at the structure, which DFT may not use (7 atoms): 12 s on 4 vCPUs (Intel Xeon).", "r²SCAN single point, 2 runs (7 atoms): 7 s (96 k-points, spin-polarised) and 7 s (72 k-points) on 4 vCPUs (AMD EPYC).", "r²SCAN relaxation (7 atoms, 96 k-points, 6 steps): 9 s on 4 vCPUs (AMD EPYC).", "r²SCAN relaxation (7 atoms, 360 k-points, 2 steps): 5 s on 16 vCPUs (AMD EPYC).", "r²SCAN single point with band energies, 3 runs (7 atoms, 96 k-points): from 5 s (bands at 49 k-points) to 8 s (bands at 34 k-points) on 4 vCPUs (AMD EPYC), summing to 20 s.", "r²SCAN+SOC single point with band energies (7 atoms, 72 k-points, bands at 11 k-points): 11 s on 4 vCPUs (AMD EPYC).", "Together these used 5.7 vCPU-minutes."]}}